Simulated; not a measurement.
{"formula": "Sr3Fe2RuO9", "space_group": "P4/mmm", "property": "band gap", "method": {"name": "HSE06, without phonons or spin–orbit coupling", "program": "dft", "known_error": "In our tests HSE06 left no gap in two magnets that are measured to have one of about 1 eV or more."}, "notes": ["The calculation keeps the crystal's symmetry, so it could miss a gap that needs orbitals or charges to order, or atoms to pair.", "Spin–orbit coupling, which is left out, can open a gap in a partly filled 4d or 5d shell.", "An atomic sphere holds only a third to three quarters of a 4d or 5d ion's spin.", "The remaining notes are on the crystal's structure and ground state.", "r²SCAN+U can choose the wrong magnetic order, or give one to a crystal that really has none."], "caution": "The crystal's structure or ground state is in some doubt; see the notes after the results.", "values": {"band_gap_eV": 0.0, "sizes_of_the_largest_moments_within_atomic_spheres_μB": {"Fe": 3.67, "Ru": 1.55, "O": 0.22}}, "structure": {"cell": {"a": 3.858, "c": 12.054}, "sites": [["Sr", "1a", 0, 0, 0], ["Sr", "2g", 0, 0, 0.3191], ["Fe", "2h", 0.5, 0.5, 0.1598], ["Ru", "1d", 0.5, 0.5, 0.5], ["O", "1c", 0.5, 0.5, 0], ["O", "2e", 0, 0.5, 0.5], ["O", "2h", 0.5, 0.5, 0.3403], ["O", "4i", 0, 0.5, 0.1692]], "relaxed_in": "r²SCAN+U (U = 2.5 eV on Fe)", "starting_structure": "a calculated one from the Materials Project"}, "ground_state": {"method": "r²SCAN+U", "program": "dft", "energy_above_hull_meV_per_atom": 37, "band_gap_eV": 0.0, "magnetic_order": "antiferromagnetic"}, "notes_on_the_results": {"notes": ["The remaining notes are on the crystal's structure and ground state.", "Another structure of this formula, one from Alexandria in space group P-3m1, lies 17 meV per atom below the crystal.", "In its magnetic order, a distortion strains the crystal by up to 0.2% and shifts atoms by up to 0.02 Å, which is averaged out in the structure that is given.", "The crystal comes out as a metal with its U, which suits insulators: a U favours moments, and an order of charges or orbitals that would open a gap can be missed.", "The ground state leaves out spin–orbit coupling, which is strong on Ru, and can change or remove the moments, and with them the order and any gap."]}, "run_times": {"this_property": ["HSE06 single point with band energies, 2 runs (30 atoms, 56 k-points, bands at 8 k-points, spin-polarised): 83 s to 1.8 min each on 32 vCPUs (Intel Xeon).", "PBEsol+U single point, 6 runs (30 atoms, 12 k-points, spin-polarised): 13 to 27 s each on 4 vCPUs (Intel Xeon), summing to 1.9 min.", "PBEsol+U search for the lowest filling of the orbitals (30 atoms, 12 k-points, spin-polarised, light settings): 4.9 min on 4 vCPUs (Intel Xeon).", "Together these used 2.2 vCPU-hours."]}}